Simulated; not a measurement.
{"formula": "KNa2AgBr4", "space_group": "Cmcm", "property": "refractive index and optical absorption", "method": {"name": "r²SCAN+rVV10 by independent particles, moved to HSE06's gap, without excitons, local fields, phonons or spin–orbit coupling", "program": "dft", "known_error": "In our tests on 54 crystals with direct gaps over 1.2 eV, it missed the refractive index measured below the gap by 3% on average, while Abbe numbers were about a quarter too high, and absorption near the edge was often only half the measured."}, "notes": ["The onsets rest on HSE06's gap, which is too narrow in such halides, and leave out excitons, which lower a real edge and so take back part of that error. In our tests on five, that gap lay from 1.5 eV under the measured edge of absorption to 0.3 above it.", "The remaining notes are on the crystal's structure and ground state.", "r²SCAN+rVV10 puts Cu's and Ag's filled d levels too high, so such a compound's gap is typically 1 to 2 eV too narrow, and can close."], "caution": "Some of these results are doubtful; see the notes after them.", "structure": {"cell": {"a": 4.307, "b": 14.405, "c": 14.69}, "sites": [["K", "4c", 0, 0.132, 0.25], ["Na", "8f", 0, 0.3754, 0.0536], ["Ag", "4c", 0, 0.8564, 0.25], ["Br", "4a", 0, 0, 0], ["Br", "4c", 0, 0.464, 0.25], ["Br", "8f", 0, 0.263, 0.6119]], "relaxed_in": "r²SCAN+rVV10", "starting_structure": "a calculated one from the Alexandria database"}, "values": {"refractive_index_at_long_wavelengths": 1.75, "electronic_permittivity": 3.06, "refractive_index_at_589_nm": 1.78, "refractive_index_at_589_nm_by_polarisation": {"along a": 1.79, "along b": 1.79, "along c": 1.78}, "birefringence_at_long_wavelengths": 0.014, "birefringence_at_589_nm": 0.014, "abbe_number": 30, "onset_of_direct_absorption_at_1_per_μm_eV": 4.2, "onset_above_band_gap_eV": 0.05, "onset_of_direct_absorption_at_10_per_μm_eV": 5.02, "direct_absorption_at_589_nm_per_μm": 0, "efficiency_of_an_ideal_solar_cell_0.5_μm_thick_by_direct_absorption_percent": 0.0}, "ground_state": {"method": "r²SCAN+rVV10", "program": "dft", "energy_above_hull_meV_per_atom": 37, "magnetic_order": "none"}, "notes_on_the_results": {"notes": ["Every transition is moved up by 0.76 eV, which makes the least direct gap 4.15 eV, as in HSE06. That is also its band gap.", "The transition across r²SCAN+rVV10's least direct gap, at Γ, is allowed: its Kane energy 2|p|²/m is 2.72 eV, as a mean over polarisations (4.8 along a, 0.00 along b and 3.4 along c). That is summed over the 2 transitions within about 0.03 eV of the lowest.", "Some polarisation reaches 1 per μm at 4.18 eV, and at 4.43 eV all of them do, a spread of 0.25 eV. By axis, it is first reached at 4.19 eV along a, 4.43 eV along b and 4.18 eV along c.", "Up to 11 eV, the mean ε₂, smoothed by 0.1 eV, has peaks of 1.0 at 5.2 eV, 4.5 at 7.8 eV and 4.7 at 9.2 eV.", "Spin–orbit coupling, which is left out, narrows the band gap by 0.07 eV, and may move the onsets by as much."]}, "run_times": {"this_property": ["HSE06 single point with band energies (16 atoms, 12 k-points, bands at 3 k-points): 19 s on 16 vCPUs (Intel Xeon).", "r²SCAN+rVV10 single point with independent-particle optics (16 atoms, 48 k-points, 24-point k-mesh for the optics, 155 bands, k·p interpolation between the k-points): 1.9 min on 4 vCPUs (Intel Xeon).", "r²SCAN+rVV10 single point with independent-particle optics (16 atoms, 48 k-points, 1 k-point for the optics, 35 empty bands): 46 s on 4 vCPUs (Intel Xeon).", "Together these used 16 vCPU-minutes."]}}